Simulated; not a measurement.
{"formula": "BaSi(PO4)2", "space_group": "R-3m", "property": "orbital make-up of the electronic states", "method": {"name": "r²SCAN, with Löwdin's projections of the states", "program": "our DFT code", "known_error": "In our tests on 61 crystals, our DFT code and VASP agreed within 0.05 eV on a centre and 1 point on a share nine times in ten, but another choice of orbitals often changes a share by 10 to 60% of itself, and typically moves a centre by 0.1 eV, or by 0.3 for an early metal's d and 0.7 for a metal's p."}, "notes": ["Our DFT code projects the states on free atoms' orbitals, made orthogonal by Löwdin's method, and our own script averages over energy, so counts and shares are approximate.", "A shell's centre is the mean energy of the middle 80% of its filled states, over all its element's atoms, and its marks are the means around their 10% and 90% points. Its count includes its share of the bonds, so a formally empty shell has one too.", "What a shell has below the lowest energy that is counted, as in the 2s bands of N, O and F, is left out, so its count can be short.", "Energies are from the valence-band top, and states are counted down to −12 eV, or −17 for Ba 5p. A shell may have gaps between its marks, so its centre is a mean and needn't be a level. Weight in a distant band can pull a mark far out, and the centre too.", "The shares of the highest filled and the lowest empty state are means over any states that are degenerate with them. Those within 0.3 eV can differ, since a flatter band nearby can outweigh that state.", "The empty d shell of Ba is projected on for the shares, and not for the counts.", "The d shell of Ba is wide enough to take in part of the neighbours' states, so its weight in the filled states can be too high.", "These states are calculated without spin–orbit coupling, which would split Ba 5p.", "The remaining notes are on the crystal's structure and ground state.", "The gap in r²SCAN is typically 20 to 30% too narrow, by our tests."], "caution": "Some of these results are doubtful; see the notes after them.", "values": {"filled_shells": {"Ba 5p": {"electrons_per_atom": 6.0, "centre_eV": -11.18, "lower_mark_eV": -11.4, "upper_mark_eV": -10.9}, "Si 3p": {"electrons_per_atom": 1.0, "centre_eV": -7.87, "lower_mark_eV": -9.6, "upper_mark_eV": -4.2}, "P 3p": {"electrons_per_atom": 1.1, "centre_eV": -5.7, "lower_mark_eV": -9.0, "upper_mark_eV": -2.5}, "O 2p": {"electrons_per_atom": 5.1, "centre_eV": -3.19, "lower_mark_eV": -8.0, "upper_mark_eV": -0.6}}, "shares_within_0.3_eV_of_the_valence_band_top_percent": {"O 2p": 98, "Ba 5d": 1, "the rest": 1}, "shares_within_0.3_eV_of_the_conduction_band_bottom_percent": {"Ba 5d": 42, "O 2p": 2, "the rest": 55}, "shares_of_the_highest_filled_state_percent": {"O 2p": 99, "the rest": 1}, "shares_of_the_lowest_empty_state_percent": {"Ba 5d": 36, "O 2p": 1, "the rest": 63}}, "structure": {"cell": {"a": 4.927, "c": 22.18}, "sites": [["Ba", "3a", 0, 0, 0], ["Si", "3b", 0, 0, 0.5], ["P", "6c", 0, 0, 0.2356], ["O", "6c", 0, 0, 0.3041], ["O", "18h", 0.1639, 0.8361, 0.4526]], "relaxed_in": "r²SCAN", "starting_structure": "a calculated one from the Alexandria database"}, "ground_state": {"method": "r²SCAN", "program": "our DFT code", "energy_above_hull_meV_per_atom": 106, "magnetic_order": "none"}, "notes_on_the_results": {"notes": ["The highest energy at which Ba 5p holds most of the states is −10.90 eV, with no empty range between that and the next filled states.", "The rest of the states lies in shells that aren't named, such as most elements' outer s, or in no orbital, as between the atoms. At the conduction-band bottom it is so large that the named shells are a poor description. Most metals' empty p shells aren't projected on, so their neighbours' counts and shares take in part of that weight.", "The remaining notes are on the crystal's structure and ground state.", "The crystal lies 106 meV per atom above another structure of this formula, one from OQMD in space group C2/m."]}, "run_times": {"this_property": ["Our DFT code, r²SCAN single point with density of states, 2 runs (12 atoms, 6×6×6 k-mesh, 13×13×13 k-mesh for the density of states): 8 to 19 s each on 16 vCPUs.", "Of these, the runs added for the analysis of the shells (methods run: r²SCAN) used 2.1 vCPU-minutes.", "Of these, the runs added for the analysis of the band edges (methods run: r²SCAN) used 5.1 vCPU-minutes.", "A calculation may also rest on runs that weren't added for it."]}}